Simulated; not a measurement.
{"formula": "NiCr2Se4", "space_group": "C2/m", "property": "magnetic ordering temperature, exchange couplings and magnons", "method": {"name": "r²SCAN linear response, with a classical Monte Carlo", "program": "The DFT code and UppASD 6.0.2"}, "notes": ["These values belong to the calculated collinear order, which may well not be the real one, and another order would have others.", "The spins are turned slightly, with all the electrons free to relax, and the energy is mapped on E = −Σ J e·e over pairs of unit vectors, so a positive J favours parallel spins.", "The model leaves out anisotropy, which can hold a collinear order against a small gain.", "The Curie–Weiss temperature is much rougher than an ordering temperature, and can have the wrong sign where couplings compete.", "A coupling's neighbours are the number of such pairs that an atom of its first site has, on average.", "The remaining notes are on the crystal's structure and ground state.", "r²SCAN's large moments can open a gap in a chalcogenide or pnictide of Fe, Co or Ni that is really a metal, as FeSe is, though a real gap may also be over twice as wide.", "r²SCAN can choose the wrong magnetic order, or give one to a crystal that really has none."], "caution": "Some of these results are doubtful; see the notes after them.", "values": {"neel_temperature_K": null, "mean_field_temperature_K": null, "curie_weiss_temperature_K": -31, "model_keeps_the_order": false, "magnon_bandwidth_meV": null, "mean_spins_with_what_they_induce_μB": {"Ni": 1.64, "Cr": 2.86}, "chief_couplings": [{"pair": "Ni–Cr", "distance_Å": 3.02, "neighbours": 2, "spins": "opposed", "J_meV": -7.89}, {"pair": "Ni–Cr", "distance_Å": 4.61, "neighbours": 4, "spins": "opposed", "J_meV": -4.22}, {"pair": "Ni–Cr", "distance_Å": 4.73, "neighbours": 4, "spins": "opposed", "J_meV": 2.03}, {"pair": "Cr–Cr", "distance_Å": 3.41, "neighbours": 2, "spins": "opposed", "J_meV": -5.21}, {"pair": "Cr–Cr", "distance_Å": 3.64, "neighbours": 2, "spins": "parallel", "J_meV": 6.54}, {"pair": "Cr–Cr", "distance_Å": 3.83, "neighbours": 2, "spins": "parallel", "J_meV": 7.08}, {"pair": "Ni–Ni", "distance_Å": 3.64, "neighbours": 2, "spins": "parallel", "J_meV": -1.97}, {"pair": "Ni–Ni", "distance_Å": 8.51, "neighbours": 4, "spins": "parallel", "J_meV": -5.57}]}, "structure": {"cell": {"a": 13.06, "b": 3.639, "c": 6.237, "beta": 117.44}, "sites": [["Ni", "2a", 0, 0, 0], ["Cr", "4i", 0.2597, 0, 0.2793], ["Se", "4i", 0.1196, 0, 0.4489], ["Se", "4i", 0.3672, 0, 0.0248]], "relaxed_in": "r²SCAN", "starting_structure": "a calculated one from the Materials Project"}, "ground_state": {"method": "r²SCAN", "program": "dft", "energy_above_hull_meV_per_atom": 4, "magnetic_order": "antiferromagnetic"}, "notes_on_the_results": {"notes": ["In this calculation it is an insulator, with a gap of 0.38 eV. That is judged on a k-mesh, between whose points so narrow a gap may close.", "All of one atom's couplings add up to: Ni +22.5, Cr +58.5 meV. In such a sum each counts as positive where it favours this order. The model fades them out between 7 and 14 Å, and each sum is of the faded ones, though the chief couplings are given whole. In the model, parallel spins lie 34 meV per spin above this order, with the structure held.", "Cooled in UppASD, the model ends in a spiral or canted state, 0.39 meV per spin below this order. That gain is 1.6% of the cooled state's energy. In that state the Ni–Cr pairs at 4.61 Å that are opposed in this order have a mean cosine of −0.78, and the Ni–Ni pairs at 8.51 Å that are parallel in this order have a mean cosine of +0.16.", "In a classical Monte Carlo (UppASD) the cooled state orders at 143 K, against 197 K in mean field. Since that state isn't the collinear order that was calculated, neither of its temperatures is given as a value.", "The response is on a k-mesh of 135 points, with a smearing of 0.05 eV.", "With the same couplings, quantum spins that all had one S would have mean-field and Curie–Weiss temperatures (S + 1)/S times as large as these classical ones. But the model's moments differ in size, and if the real spins do too, no such factor holds.", "For Cr, Mn, Fe and Ni, r²SCAN's couplings are usually too strong (judging by Alaei et al., arXiv:2504.15764). Classical spins order too low, which partly hides that in the temperature."]}, "run_times": {"this_property": ["r²SCAN single point (14 atoms, 64 k-points, spin-polarised, light settings): 17 s on 4 vCPUs (AMD EPYC).", "r²SCAN single point with exchange couplings (14 atoms, 135 k-points, spin-polarised): 4.7 min on 16 vCPUs (Intel Xeon).", "UppASD, classical Heisenberg Monte Carlo temperature scan with the model's ground state (6 spins and 798 couplings per cell, supercells of some thousands of spins): 4.8 min on 2 vCPUs (AMD EPYC).", "Together these used 86 vCPU-minutes."]}}